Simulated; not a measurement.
{"formula": "Nb6VRh", "space_group": "I4/mmm", "property": "magnetic ground state among collinear orders", "method": {"name": "r²SCAN", "program": "dft", "known_error": "On metals of V to Ni other than oxides and halides in our tests, it told rightly whether a magnet has a net moment or is an antiferromagnet in 82 of 96, made strong magnets' net moments 14% too large on average, and gave moments to 13 of 22 that have no magnetic order. Its competing phases and elements may have used any of our builds. Put on one zero, their energies agreed within 0.13 meV per atom in nine of ten, but about one magnetic run in fifty ended in another state."}, "notes": ["The moments are spins alone, and a site's is that within a sphere whose radius is about 0.4 of its atom's shortest bond.", "Plain r²SCAN's moments in the antiferromagnetic metals that we tested were about right where the measured ones are large, but 1 to 2 μB too high where those are about 2 μB or less. Plain r²SCAN also gives moments, small or large, to many metals that have no magnetic order."], "caution": "Some of these results are doubtful; see the notes after them.", "values": {"magnetic_order": "antiferromagnetic", "kind_of_order_is_decided_in_this_method": false, "net_moment_μB_per_formula_unit": 0.0, "site_moments_μB": {"V": [0.68, -0.68]}, "list_of_orders": [{"order": "the ground state's order (spins opposed in all of the V–V pairs at 4.57 Å)", "energy_meV_per_magnetic_atom": -3.4}, {"order": "no moments", "energy_meV_per_magnetic_atom": 0}]}, "structure": {"cell": {"a": 4.577, "c": 12.889}, "sites": [["Nb", "4e", 0, 0, 0.2456], ["Nb", "8g", 0, 0.5, 0.1225], ["V", "2a", 0, 0, 0], ["Rh", "2b", 0, 0, 0.5]], "relaxed_in": "r²SCAN", "starting_structure": "a calculated one from the Alexandria database"}, "ground_state": {"method": "r²SCAN", "program": "dft", "energy_above_hull_meV_per_atom": 47}, "notes_on_the_results": {"notes": ["By their coarse meshes of k-points, the list's energies can be several meV off.", "The magnetic order is undecided, since the lowest states are too close to rank with confidence. The values are for one of them. Spins are opposed in all of the V–V pairs at 4.58 Å and in none at 6.47 Å. The spins form alternating (110) layers, 3.2 Å apart. Only some starts reach its moments, and DFT often gives such a metal moments that the real one lacks, so this one's may not be real.", "This is the lowest state found from seven collinear starts. The list's distances and energies, per V, are from rougher runs with fewer k-points, on the structure relaxed from parallel spins. With the two compared states relaxed and with the full k-points, this state lies 3.6 meV per V below the state without moments."]}}